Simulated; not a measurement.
{"formula": "CoPd2Te4", "space_group": "C2/m", "property": "plasma frequency and Fermi velocity", "method": {"name": "r²SCAN", "program": "The DFT code and BoltzTraP2 26.3.1", "known_error": "In our tests on 28 metals, its plasma frequencies missed the measured ones by 13% in the median and were mostly too high, most of all in the magnets Fe and FeSn, at 1.7 and 2.6 times the measured."}, "notes": ["BoltzTraP2 interpolated the bands from 13300 irreducible k-points. The sums over the Fermi surface are at 300 K, without spin–orbit coupling. The plasma frequency is Drude's, unscreened. All electrons are taken to have one mean free path λ, which isn't calculated. Correlations that make electrons heavier are left out.", "These are the figures of the magnetic order that is given, and can change much with that order.", "The remaining notes are on the crystal's structure and ground state.", "r²SCAN can give a metal moments that are too large, or that the real one lacks, and can choose the wrong order."], "structure": {"cell": {"a": 12.913, "b": 4.116, "c": 6.971, "beta": 121.99}, "sites": [["Co", "2a", 0, 0, 0], ["Pd", "4i", 0.2584, 0, 0.2741], ["Te", "4i", 0.1124, 0, 0.4463], ["Te", "4i", 0.3756, 0, 0.0346]], "relaxed_in": "r²SCAN", "starting_structure": "a calculated one from the Alexandria database"}, "values": {"plasma_frequency_eV": 3.43, "rms_fermi_velocity_1e5_m_per_s": 4.24, "resistivity_times_mean_free_path_1e-16_ohm_m2": 19.1, "lowest_plasma_frequency_eV": 2.94, "highest_plasma_frequency_eV": 4.01, "resistivity_times_mean_free_path_along_best_axis_1e-16_ohm_m2": 14.3, "resistivity_times_mean_free_path_along_worst_axis_1e-16_ohm_m2": 25.9}, "ground_state": {"method": "r²SCAN", "program": "dft", "energy_above_hull_meV_per_atom": 59, "magnetic_order": "antiferromagnetic"}, "notes_on_the_results": {"notes": ["The plasma frequency is 4.01 eV along b, 3.26 at 6° from a and 2.94 at 6° from the normal to the ab plane, with a root mean square of 3.43. On their own k-mesh, these sums have 0.56 states per eV and atom at the Fermi level.", "The resistivity times λ is 14.3 × 10⁻¹⁶ Ω m² along b, 20.6 along a and 25.9 normal to the ab plane, with a harmonic mean of 19.1."]}, "run_times": {"this_property": ["r²SCAN single point with band energies, 51 runs (14 atoms, 288 k-points, spin-polarised): from 42 s (bands at 82 k-points) to 3.1 min (bands at 459 k-points) on 16 vCPUs, summing to 81 min.", "BoltzTraP2, band interpolation and Boltzmann transport, 4 runs (14 atoms, 18 bands): from 3 s (198 irreducible k-points) to 16 s (1,385 irreducible k-points) on 4 vCPUs (AMD EPYC), summing to 28 s.", "BoltzTraP2, band interpolation and Boltzmann transport, 2 runs (14 atoms, 18 bands): 54 s (4,302 irreducible k-points) and 9.3 min (13,300 irreducible k-points) on 32 vCPUs.", "Together these used 27 vCPU-hours."]}}